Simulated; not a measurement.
{"formula": "Ba6Ge2Bi", "space_group": "Immm", "property": "magnetic ground state among collinear orders", "method": {"name": "r²SCAN", "program": "dft", "known_error": "On metals with no moment on V to Ni or in an f shell in our tests, it told rightly whether a magnet has a net moment or is an antiferromagnet in 4 of 7, gave moments to 7 of 18 that have no magnetic order, and made weak magnets' moments several times too large. Its competing phases and elements may have used any of our builds. Put on one zero, their energies agreed within 0.13 meV per atom in nine of ten, but about one magnetic run in fifty ended in another state."}, "notes": ["The moments are spins alone, and a site's is that within a sphere whose radius is about 0.4 of its atom's shortest bond.", "A label such as Ba1 counts that element's sites, in the structure's order.", "The values with spin–orbit coupling rest on a further run, with no atom moved and the spins started along c. All the others leave it out."], "caution": "Some of these results are doubtful; see the notes after them.", "values": {"magnetic_order": "ferromagnetic", "kind_of_order_is_decided_in_this_method": false, "net_moment_μB_per_formula_unit": 0.79, "magnetisation_T": 0.024, "site_moments_μB": {"Ba1": 0.03, "Ba3": 0.03}, "spin_polarisation_at_fermi_level_percent": -54, "with_spin_orbit": {"net_spin_moment_μB_per_formula_unit": 0.78}, "without_it_on_the_same_k_points": {"net_spin_moment_μB_per_formula_unit": 0.78}, "list_of_orders": [{"order": "parallel spins", "energy_meV_per_magnetic_atom": 0}, {"order": "no moments", "energy_meV_per_magnetic_atom": 4.0}]}, "structure": {"cell": {"a": 10.949, "b": 11.618, "c": 12}, "sites": [["Ba", "8l", 0, 0.2891, 0.2234], ["Ba", "8m", 0.2001, 0, 0.1771], ["Ba", "8n", 0.286, 0.3177, 0], ["Ge", "4g", 0, 0.1161, 0], ["Ge", "4i", 0, 0, 0.3909], ["Bi", "2b", 0, 0.5, 0.5], ["Bi", "2d", 0.5, 0, 0.5]], "relaxed_in": "r²SCAN", "starting_structure": "a calculated one from the Alexandria database"}, "ground_state": {"method": "r²SCAN", "program": "dft", "energy_above_hull_meV_per_atom": 73}, "notes_on_the_results": {"notes": ["By their coarse meshes of k-points, the list's energies can be several meV off.", "The polarisation is averaged over about 0.1 eV, and is negative since it favours the minority spin.", "The magnetic order is undecided, since the lowest states are too close to rank with confidence. One of them has no moments, and the values are for another. DFT often gives a metal weak moments that the real one lacks, so this one's may not be real.", "This is the lowest state found from eight collinear starts. The list's distances and energies, per Ba, are from rougher runs with fewer k-points, on the structure relaxed from parallel spins. With the two compared states relaxed and with the full k-points, the best other state lies 3.7 meV per Ba higher. Most of the moment lies outside the spheres of the atoms that count as magnetic, so these energies aren't couplings between those atoms' spins."]}}